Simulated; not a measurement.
{"formula": "K2AuP", "space_group": "Cmcm", "property": "self-trapping of a carrier as a small polaron", "of": {"carrier": "hole"}, "method": {"name": "r²SCAN+rVV10 supercell at one k-point, searched from several distortions in PBEsol, with the carrier's self-interaction avoided by taking its energy from an orbital of the distorted, neutral cell and its forces from a run with a twentieth of it", "program": "VASP 6.6.1, with our DFT code for the permittivities", "known_error": "In 34 cases in oxides and halides, of which only three were free holes, it agreed with measurement on whether a carrier traps itself."}, "notes": ["A starting distortion around a single atom was calculated for P, Au and K.", "The values leave out spin–orbit coupling.", "The remaining notes are on the crystal's structure and ground state.", "The gap in r²SCAN+rVV10 is typically 20 to 30% too narrow, by our tests."], "structure": {"cell": {"a": 9.68, "b": 7.396, "c": 6.086}, "sites": [["K", "8g", 0.1716, 0.3541, 0.25], ["Au", "4a", 0, 0, 0], ["P", "4c", 0, 0.7485, 0.25]], "relaxed_in": "r²SCAN+rVV10", "starting_structure": "a measured one from the Crystallography Open Database"}, "values": {"trapping_energy_eV": 0.0}, "ground_state": {"method": "r²SCAN+rVV10", "program": "our DFT code", "energy_above_hull_meV_per_atom": 0, "magnetic_order": "none"}, "notes_on_the_results": {"notes": ["The supercell has 48 atoms, and its images lie 9.7 Å apart. In that cell, at one mean-value k-point, away from Γ, VASP relaxed three starting distortions with PBEsol, in which none bound the hole, and then the likeliest of them with r²SCAN+rVV10. In r²SCAN+rVV10, at that k-point, the undistorted cell's highest filled orbital is 41% on P, 33% on Au and 26% on K, counting only what lies within spheres about the atoms.", "No self-trapped hole was found. From the likeliest starting structure it spread too far to count as localised in both functionals, even when the forces that it exerts on the atoms were artificially increased. So the trapping energy is given as 0. A large polaron, wider than the cell, isn't ruled out."]}, "run_times": {"this_property": ["Our DFT code, r²SCAN single point, 2 runs (8 atoms): 8 s (48 k-points) and 9 s (180 k-points) on 4 vCPUs (AMD EPYC).", "Our DFT code, r²SCAN single point with band energies, 2 runs (8 atoms, 48 k-points): 8 s (bands at 8 k-points) and 9 s (bands at 70 k-points) on 4 vCPUs (AMD EPYC).", "Our DFT code, r²SCAN DFPT Γ-point phonons, permittivity and Born charges with their ground state (8 atoms, 5×5×5 k-mesh, further k-points of its own for the field's response): 44 s on 16 vCPUs (AMD EPYC).", "pydefect, finite-size charge corrections: 3 s on 4 vCPUs (AMD EPYC)."]}}